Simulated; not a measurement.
{"formula": "HfTe3O8", "space_group": "Ia-3", "property": "band gap under pressure", "method": {"name": "r²SCAN, from cells of slightly less and more volume with the shape and atoms relaxed, at 0 K", "program": "dft", "known_error": "In our tests of r²SCAN on nine mostly stiff crystals without moments, the gap's dE/d ln V was on average 1.0 eV from the measured one and its dE/dP 7 meV per GPa, though a soft crystal's error per GPa can be many times that."}, "notes": ["The slopes leave out spin–orbit coupling, which can change them.", "The remaining notes are on the crystal's structure and ground state.", "The gap in r²SCAN is typically 20 to 30% too narrow, by our tests.", "With spin–orbit coupling a gap in r²SCAN is usually too narrow, so it needn't be nearer the real one than the gap without."], "caution": "Some of these results are doubtful; see the notes after them.", "values": {"gap_slope_with_pressure_meV_per_GPa": -8.7, "gap_slope_with_log_volume_eV": 0.28, "least_direct_gap_slope_with_log_volume_eV": 0.28, "hydrostatic_bulk_modulus_GPa": 32.6}, "structure": {"cell": {"a": 11.356}, "sites": [["Hf", "8a", 0, 0, 0], ["Te", "24d", 0.203, 0, 0.25], ["O", "16c", 0.1671, 0.1671, 0.1671], ["O", "48e", 0.0635, 0.139, 0.5989]], "relaxed_in": "r²SCAN", "starting_structure": "a measured one from the Crystallography Open Database"}, "ground_state": {"method": "r²SCAN", "program": "dft", "energy_above_hull_meV_per_atom": 0, "band_gap_eV": 4.41, "band_gap_with_spin_orbit_eV": 4.27, "magnetic_order": "none"}, "notes_on_the_results": {"notes": ["With 2% less and more volume (steps of 0.02 in ln V), and the shape and atoms relaxed, the pressure changes by +0.68 and −0.62 GPa, which is a bulk modulus of 32.6 GPa.", "The r²SCAN gap changes by −7 meV when squeezed and by +5 meV when stretched, so dE/d ln V is 0.28 eV and dE/dP is −8.7 meV per GPa.", "The gap stays direct, so the least direct gap has nearly the same slope.", "A small strain leads to a lower energy, so the structure may be unstable, and these results are for it with its symmetry kept.", "A slope of under 1 eV in the volume is within the method's error, so even its sign is unsure.", "The remaining notes are on the crystal's structure and ground state.", "The ground state's band edges weren't searched for again with spin–orbit coupling, so its gap with that may be too wide."]}, "run_times": {"this_property": ["r²SCAN relaxation in a fixed cell, 3 runs (48 atoms, 4×4×4 k-mesh): from 19 s (1 step) to 41 s (5 steps) on 16 vCPUs (AMD EPYC), summing to 98 s.", "r²SCAN single point with band energies, 3 runs (48 atoms, 3×3×3 k-mesh, bands at 18 k-points): 18 to 20 s each on 16 vCPUs (AMD EPYC), summing to 56 s.", "Together these used 41 vCPU-minutes."]}}